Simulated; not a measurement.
{"formula": "InTi4Se8", "space_group": "R-3m", "property": "optical response and colour of a metal", "method": {"name": "r²SCAN+rVV10", "program": "dft", "known_error": "In our tests on 21 metals, its reflectance near 633 nm missed the measured one by 4 percentage points in the median, but by 19 to 28 in copper, TiN and AuAl₂, and in an earlier test by 38 in VN."}, "notes": ["The spectrum is that of independent particles, without local fields or spin–orbit coupling. The free electrons' damping isn't calculated, but taken as 0.1 eV. The transitions between bands are smeared by 0.1 eV, and their lifetimes, which would smooth peaks and dips, are left out.", "A reflectance is a flat surface's at normal incidence, and the colour is that of its mirror reflection in daylight. They and ε are means over polarisations. The film is free-standing and has that mean ε, and the sunlight is AM1.5G. The sphere is far smaller than the wavelength, and a value for a range is a mean over photon energy. The dip is the lowest clear local minimum from 390 to 750 nm, and its place is only rough.", "The lowest plasmon is taken as the first energy at which ε₁ rises through zero with an ε₂ under 2, or under 5 if that zero is sharp. The strongest peak of energy loss can lie far higher. Over 8 eV ε₁ often grazes zero, so the plasmon can be many eV wide, and another zero could have counted. Its energy hasn't been tested against measurement."], "structure": {"cell": {"a": 7.128, "c": 21.176}, "sites": [["In", "3a", 0, 0, 0], ["Ti", "3b", 0, 0, 0.5], ["Ti", "9d", 0.5, 0, 0.5], ["Se", "6c", 0, 0, 0.2385], ["Se", "18h", 0.166, 0.834, 0.5725]], "relaxed_in": "r²SCAN+rVV10", "starting_structure": "a calculated one from the Alexandria database"}, "values": {"unscreened_plasma_energy_of_free_electrons_eV": 1.91, "least_unscreened_plasma_energy_over_polarisations_eV": 0.95, "polarisation_of_plasmon_and_onset": "across c", "lowest_plasmon_eV": 18.55, "interband_onset_eV": null, "reflectance_percent": {"450 nm": 26, "550 nm": 30, "633 nm": 40, "650 nm": 41}, "permittivity_at_633_nm": {"ε1": 0.79, "ε2": 9.5}, "dip_in_reflectance": {"wavelength_nm": 460, "reflectance_percent": 26}, "interband_ε2": {"0.5 eV": 16, "0.75 eV": 22, "1 eV": 18, "1.25 eV": 15, "1.5 eV": 14, "2 eV": 8.7, "3 eV": 6.9, "5 eV": 8.3}, "colour_CIELAB": {"L*": 63, "a*": 8, "b*": 7, "C*": 10}, "sunlight_absorbed_by_an_opaque_piece_percent": 60, "daylight_through_a_10_nm_film_percent": 52, "width_of_hyperbolic_range_eV": 0.0, "absorption_of_a_small_sphere_in_water_um2_per_um3": {"400 to 700 nm": 17, "700 to 1350 nm": 7.1}, "mean_interband_ε2_from_800_to_2500_nm": 18}, "ground_state": {"method": "r²SCAN+rVV10", "program": "dft", "energy_above_hull_meV_per_atom": 27, "magnetic_order": "none"}, "notes_on_the_results": {"notes": ["The free electrons' plasma energy is 1.91 eV (2.2 across c and 0.9 along c). The plasmon is given for light polarised across c, where the crystal conducts best. That polarisation's ε₁ first rises through zero at 0.41 eV, but with an ε₂ of 21 that is too damped to count as a plasmon. The lowest zero that is sharp, or has little loss, is the plasmon at 18.55 eV.", "Up to 8 eV, the mean ε₂ of the transitions between bands has local peaks of 22 at 0.8 eV and 10 at 4.0 eV. For light polarised across c, the ε₂ of the transitions between bands is already over 1 at 0.3 eV, the lowest energy that is looked at, so no onset is given. A clear window, in which it stays under 1 just above the plasmon, is looked for only where the plasmon lies under 5 eV.", "At 633 nm, by axis, ε is −1.2 + 11i across c and 4.8 + 6.6i along c. Depending on the polarisation, it reflects 46% across c and 28% along c, a contrast of 18 points.", "Between 0.5 and 5 eV, a small sphere of it in water absorbs with its most prominent peak at 2.16 eV, where its cross-section for each volume is 20 μm² per μm³ and ε is 0.22 + 7.5i for the polarisation that absorbs most. By 5 eV that cross-section has risen further, to 58. The sphere's plasmon needs ε₁ near −3.5 and a small ε₂.", "From 5.54 eV to 6.65 eV, ε₁ is negative for one polarisation and positive for another, and that is the widest of several such stretches. But to count as hyperbolic it has to be larger in size than ε₂ in both, and no such range is 0.05 eV wide. Within that stretch it comes nearest at 5.96 eV, where ε is −2.2 + 4.5i across c and 2.5 + 5.3i along c."]}, "run_times": {"this_property": ["r²SCAN+rVV10 single point with independent-particle optics (13 atoms, 200 k-points, 203 bands, k·p interpolation between the k-points): 2.2 min on 4 vCPUs (AMD EPYC)."]}}